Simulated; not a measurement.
{"formula": "ZnAl2O4", "space_group": "Fd-3m", "property": "a first look at the phonon spectrum and its stability", "method": {"name": "harmonic phonons in a learned potential, starting from the crystal as relaxed in r²SCAN", "program": "the learned potential PET-OMat", "settings": {"potential": "PET-OMat"}, "run_in": "PET-OMat", "by_quantity": ["standard entropy: PET-OMat, harmonic, on a structure that the potential relaxed and DFT didn't, at 298 K", "heat capacity: PET-OMat, harmonic, at constant volume, on a structure that the potential relaxed and DFT didn't, at 298 K", "highest phonon at Γ without LO–TO splitting: PET-OMat, harmonic, on a structure that the potential relaxed and DFT didn't"], "in_general": "The potential, and not DFT, relaxes the crystal. Force constants come from moving each atom in a supercell. A potential has no electric fields or spins, so the LO–TO splitting is missing. In PET-MAD, 14 of 217 non-magnetic crystals known at room temperature have imaginary modes, and nine in ten of the stable ones' entropies lie within 8% of measured ones (CRC Handbook; Robie and Hemingway, 1995). The potential gives the forces, and no DFT is run. Our own scripts relax the crystal, and find the force constants and frequencies at the calculated wavevectors. phonopy interpolates, and the scripts sum over its modes."}, "notes": ["Dispersion: every mode's frequency in cm⁻¹ along three lines from Γ, in the reciprocal axes of the conventional cell, up to the wave that doubles the primitive cell. A point with * is interpolated."], "structure": {"origin_choice": 2, "cell": {"a": 8.079}, "sites": [["Zn", "8a", 0.125, 0.125, 0.125], ["Al", "16d", 0.5, 0.5, 0.5], ["O", "32e", 0.2641, 0.2641, 0.2641]], "relaxed_in": "r²SCAN", "starting_structure": "a measured one from the Crystallography Open Database"}, "values": {"has_no_imaginary_phonon_by_a_learned_potential": true, "lowest_optical_phonon_at_Γ_(negative_if_imaginary)_by_a_learned_potential_in_cm⁻¹": 184, "highest_phonon_at_Γ_without_the_LO_shift_by_a_learned_potential_in_cm⁻¹": 738, "lowest_phonon_among_the_waves_that_double_the_cell_(negative_if_imaginary)_by_a_learned_potential_in_cm⁻¹": 122, "most_imaginary_phonon_(negative_or_0_if_there_is_none)_by_a_learned_potential_in_cm⁻¹": 0, "top_of_the_phonon_spectrum_by_a_learned_potential_in_cm⁻¹": 773, "mean_phonon_frequency_by_a_learned_potential_in_cm⁻¹": 429, "ratio_of_the_lowest_phonon_gap's_upper_edge_to_its_lower_(1_if_there_is_no_gap)_by_a_learned_potential": 1.04, "zero-point_energy_by_a_learned_potential_in_meV_per_atom": 79.8, "vibrational_entropy_at_298_K_by_a_learned_potential_in_J/(K·mol_of_atoms)": 13.8, "harmonic_heat_capacity_at_298_K_by_a_learned_potential_in_J/(K·mol_of_atoms)": 17.4}, "notes_on_the_results": {"notes": ["Harmonic phonons in the learned potential PET-OMat, which learned PBE, from moving each atom in a supercell at least 11 Å across. The potential itself relaxed the crystal, to 9.77 Å³ per atom, and every value here is for that structure, which DFT didn't relax. The potential has no electric fields, so a polar insulator's LO–TO splitting is missing, and the top of its spectrum may be too low.", "Stability: no mode is imaginary at the wavevectors that were calculated, and the interpolation finds none between them, though it can miss a weak instability to a uniform strain.", "At Γ the optical modes are at 184 (×3), 214 (×3), 244 (×3), 341 (×3), 372 (×2), 404 (×2), 442 (×3), 455 (×3), 477 (×3), 523 (×3), 576 (×2), 622 (×3), 627 (×3), 639, 731 and 738 cm⁻¹. The whole spectrum's top is 773 cm⁻¹.", "On the zone's boundary, where a wave doubles the cell, the lowest mode at each point is 122 cm⁻¹ at L and 150 cm⁻¹ at X. The softest has 46% of its kinetic energy on Zn, 27% on Al and 27% on O, and moves the atoms mostly across the wavevector.", "Branches, with each element's share of their kinetic energy: 6 from 0 to 207 cm⁻¹ (76% Zn, 12% O, 11% Al); 36 from 214 to 773 cm⁻¹ (65% O, 31% Al). The gap between them is 7 cm⁻¹ wide, and the frequency of its upper edge is 1.04 times that of its lower edge.", "The mean frequency is 429 cm⁻¹. By element it is 198 for Zn, 407 for Al and 498 for O. At 298 K the root-mean-square displacement along one axis is 0.066 Å for Zn, 0.060 Å for Al and 0.064 Å for O.", "The zero-point energy is 79.8 meV per atom, and the vibrational free energy, with it, is 63 meV per atom at 298 K, −4 at 600 K and −147 at 1000 K. At 298 K the entropy is 13.8 and the heat capacity at constant volume 17.4 J/(K·mol of atoms), which is 70% of 3R. These leave out anharmonicity, thermal expansion and any part of the electrons or spins.", "Along (ζ, 0, 0), ζ = 0: 0 (×3), 184 (×3), 214 (×3), 244 (×3), 341 (×3), 372 (×2), 404 (×2), 442 (×3), 454 (×3), 477 (×3), 523 (×3), 576 (×2), 622 (×3), 627 (×3), 639, 731, 738; ζ = 1/2*: 102 (×2), 151, 170 (×2), 181, 225 (×2), 239, 267, 273 (×2), 334, 368 (×2), 372, 375, 397, 435 (×2), 436, 440 (×2), 471 (×2), 476, 494, 496, 541 (×2), 558, 560, 562, 594 (×3), 646 (×2), 650, 680, 732, 747; ζ = 1: 150 (×2), 162 (×2), 187 (×2), 218 (×2), 302 (×2), 324 (×2), 344 (×2), 367 (×2), 384 (×2), 413 (×2), 427 (×2), 472 (×2), 479 (×2), 514 (×2), 523 (×2), 584 (×2), 587 (×2), 610 (×2), 629 (×2), 683 (×2), 736 (×2).", "Along (ζ, ζ, 0), ζ = 0: as above; ζ = 1/2*: 103, 145, 160, 164, 174, 188, 219, 255, 258, 264, 272, 320, 329, 358, 371, 388, 389, 411, 417, 421, 423, 443, 456, 465, 481, 482, 483, 510, 532, 533, 545, 578, 581, 588, 592, 606, 607, 635, 702, 706, 733, 756; ζ = 1: 150 (×2), 162 (×2), 187 (×2), 218 (×2), 302 (×2), 324 (×2), 344 (×2), 367 (×2), 384 (×2), 413 (×2), 427 (×2), 472 (×2), 479 (×2), 514 (×2), 523 (×2), 584 (×2), 587 (×2), 610 (×2), 629 (×2), 683 (×2), 736 (×2).", "Along (ζ, ζ, ζ), ζ = 0: as above; ζ = 1/4*: 73 (×2), 151, 170 (×2), 182, 219 (×2), 240, 254, 271 (×2), 347 (×2), 357, 377 (×2), 413 (×2), 434, 442, 455 (×2), 456 (×2), 479 (×2), 514, 520 (×2), 561, 569 (×2), 588, 602 (×2), 630 (×2), 645, 699, 730, 757; ζ = 1/2: 122 (×2), 150 (×2), 174, 207, 217 (×2), 236, 315 (×2), 326 (×2), 328, 379, 383, 387 (×2), 419, 426 (×2), 457 (×2), 469 (×2), 476 (×2), 539 (×2), 543 (×2), 549, 550, 606 (×2), 609, 611 (×2), 687, 727, 739, 773."]}, "run_times": {"this_calculation": ["The learned potential PET-OMat, relaxation, and finite-displacement phonons in a supercell (112 atoms, 84 displacements): 36 s on 4 vCPUs (Intel Xeon).", "phonopy, phonon spectrum and thermal properties from given force constants (14 atoms): 2 s on 4 vCPUs (AMD EPYC).", "phonopy, phonon dispersion from given force constants (14 atoms): 1 s on 4 vCPUs (AMD EPYC).", "Together these used 2.6 vCPU-minutes."]}}